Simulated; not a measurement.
{"series": "AlN with n In on cation sites and n Gd on cation sites, in a cell of 48 formula units, stress-free", "what_changes": "the number n", "about": "These values are gathered from the members' own records, and the series may have further members that aren't given here. A pair of members is compared in the methods that have both. The methods disagree on it if two put it in opposite orders, each by more than any stated margin, and it's otherwise too close to tell if one is within that margin. Signs are counted likewise. A percentage is null where the mean size is within the margin. Agreement between methods doesn't show that they're right.", "quantities": [{"quantity": "the rock salt phase's energy over the wurtzite phase's, in meV per formula unit", "methods_and_checks": ["DFT, from structures that the learned potential PET-MAD proposed. Each semilocal functional has its own relaxations, and any other method is a single point on those of r²SCAN+rVV10. Rock salt's cations are always quasi-random. The nearest checks against measurements follow, for r²SCAN+rVV10. The dopant's share past which rock salt is lower than wurtzite, against where it first appears in films: 33% off on 4 values (mark 25%). This missed our marks. It's 49% against 35 to 40% in AlScN, 37% against 58% in ZnMgO, and 19% against 30% in AlCrN."], "members": [{"member": "n = 0 (Al48N48)", "r²SCAN+rVV10": 300.9, "r²SCAN": 342.2, "PBEsol": 208.7, "LDA": 194.0, "HSE06": 290.4, "RPA@r²SCAN": 313.4}, {"member": "n = 2 (Al44In2Gd2N48)", "r²SCAN+rVV10": 389.6, "r²SCAN": 432.0, "PBEsol": 293.0, "LDA": 284.8, "HSE06": 386.0}, {"member": "n = 4 (Al40In4Gd4N48)", "r²SCAN+rVV10": 440.8, "r²SCAN": 483.7, "PBEsol": 344.8, "LDA": 340.5, "HSE06": 444.8}, {"member": "n = 6 (Al36In6Gd6N48)", "r²SCAN+rVV10": 444.5, "r²SCAN": 486.1, "PBEsol": 355.7, "LDA": 352.9, "HSE06": 456.5}, {"member": "n = 8 (Al32In8Gd8N48)", "r²SCAN+rVV10": 412.9, "r²SCAN": 451.1, "PBEsol": 340.4, "LDA": 338.1, "HSE06": 432.3}], "agreement": {"margin": 2.0, "all methods": {"on_each_member's_sign": {"agree": 5, "disagree": 0}, "on_each_pair's_order": {"agree": 10, "disagree": 0}}, "r²SCAN against r²SCAN+rVV10": {"on_each_member's_sign": {"agree": 5, "disagree": 0}, "on_each_pair's_order": {"agree": 10, "disagree": 0}, "mean_difference": 41.3, "mean_absolute_difference_as_percent_of_the_mean_size": 10.4, "mean_absolute_difference_in_changes_between_members_as_percent_of_their_mean_size": 3.1}, "PBEsol against r²SCAN+rVV10": {"on_each_member's_sign": {"agree": 5, "disagree": 0}, "on_each_pair's_order": {"agree": 10, "disagree": 0}, "mean_difference": -89.2, "mean_absolute_difference_as_percent_of_the_mean_size": 22.4, "mean_absolute_difference_in_changes_between_members_as_percent_of_their_mean_size": 16.4}, "LDA against r²SCAN+rVV10": {"on_each_member's_sign": {"agree": 5, "disagree": 0}, "on_each_pair's_order": {"agree": 10, "disagree": 0}, "mean_difference": -95.7, "mean_absolute_difference_as_percent_of_the_mean_size": 24.1, "mean_absolute_difference_in_changes_between_members_as_percent_of_their_mean_size": 22.9}, "HSE06 against r²SCAN+rVV10": {"on_each_member's_sign": {"agree": 5, "disagree": 0}, "on_each_pair's_order": {"agree": 10, "disagree": 0}, "mean_difference": 4.26, "mean_absolute_difference_as_percent_of_the_mean_size": 2.5, "mean_absolute_difference_in_changes_between_members_as_percent_of_their_mean_size": 22.3}}}, {"quantity": "the wurtzite phase's gap, in eV", "methods_and_checks": ["DFT, from structures that the learned potential PET-MAD proposed. Each semilocal functional has its own relaxations, and any other method is a single point on those of r²SCAN+rVV10. The gap counts a defect's level. The nearest checks against measurements follow. The HSE06 gap, against AlScN, AlBN, AlYN and ZnMgO films: 12% off on 13 values (mark 10%); the changes are 39% off; 7 of 8 go the right way. This missed our marks."], "members": [{"member": "n = 0 (Al48N48)", "r²SCAN+rVV10": 4.89, "r²SCAN": 4.9, "PBEsol": 4.11, "LDA": 4.42, "HSE06": 5.63, "G₀W₀@r²SCAN": 6.42}, {"member": "n = 2 (Al44In2Gd2N48)", "r²SCAN+rVV10": 4.04, "r²SCAN": 4.05, "PBEsol": 3.38, "LDA": 3.61, "HSE06": 4.83}, {"member": "n = 4 (Al40In4Gd4N48)", "r²SCAN+rVV10": 3.38, "r²SCAN": 3.39, "PBEsol": 2.78, "LDA": 2.97, "HSE06": 4.17}, {"member": "n = 6 (Al36In6Gd6N48)", "r²SCAN+rVV10": 3.02, "r²SCAN": 3.03, "PBEsol": 2.5, "LDA": 2.67, "HSE06": 3.79}, {"member": "n = 8 (Al32In8Gd8N48)", "r²SCAN+rVV10": 2.55, "r²SCAN": 2.56, "PBEsol": 2.07, "LDA": 2.22, "HSE06": 3.31}], "agreement": {"margin": 0.03, "all methods": {"on_each_member's_sign": {"agree": 5, "disagree": 0}, "on_each_pair's_order": {"agree": 10, "disagree": 0}}, "r²SCAN against r²SCAN+rVV10": {"on_each_member's_sign": {"agree": 5, "disagree": 0}, "on_each_pair's_order": {"agree": 10, "disagree": 0}, "mean_difference": 0.01, "mean_absolute_difference_as_percent_of_the_mean_size": 0.3, "mean_absolute_difference_in_changes_between_members_as_percent_of_their_mean_size": 0.0}, "PBEsol against r²SCAN+rVV10": {"on_each_member's_sign": {"agree": 5, "disagree": 0}, "on_each_pair's_order": {"agree": 10, "disagree": 0}, "mean_difference": -0.608, "mean_absolute_difference_as_percent_of_the_mean_size": 17.0, "mean_absolute_difference_in_changes_between_members_as_percent_of_their_mean_size": 13.0}, "LDA against r²SCAN+rVV10": {"on_each_member's_sign": {"agree": 5, "disagree": 0}, "on_each_pair's_order": {"agree": 10, "disagree": 0}, "mean_difference": -0.398, "mean_absolute_difference_as_percent_of_the_mean_size": 11.1, "mean_absolute_difference_in_changes_between_members_as_percent_of_their_mean_size": 6.3}, "HSE06 against r²SCAN+rVV10": {"on_each_member's_sign": {"agree": 5, "disagree": 0}, "on_each_pair's_order": {"agree": 10, "disagree": 0}, "mean_difference": 0.77, "mean_absolute_difference_as_percent_of_the_mean_size": 21.5, "mean_absolute_difference_in_changes_between_members_as_percent_of_their_mean_size": 2.3}}}, {"quantity": "the barrier to uniform reversal by the layered hexagonal structure, in meV per formula unit", "methods_and_checks": ["DFT, from structures that the learned potential PET-MAD proposed. Each semilocal functional has its own relaxations, and any other method is a single point on those of r²SCAN+rVV10. A barrier is its top over the starting state, so it leaves out the larger climb from any lower structure on the way. Barriers have no measured values. The nearest checks against measurements follow, for r²SCAN+rVV10. The steepest slope of a uniform reversal's energy against its polarisation, in stress-free cells, against alloy films' coercive fields: 4.0 times as large on 9 values (mark 50%). This missed our marks. In clamped AlScN it's 6 times. Films switch by nuclei and moving walls. That slope's relative changes, against those of coercive fields: the changes are 39% off; 12 of 14 go the right way. This met our marks."], "members": [{"member": "n = 0 (Al48N48)", "r²SCAN+rVV10": 226.2, "r²SCAN": 234.8, "PBEsol": 194.5, "LDA": 194.1, "HSE06": 223.6, "RPA@r²SCAN": 243.0}, {"member": "n = 2 (Al44In2Gd2N48)", "r²SCAN+rVV10": 249.0, "r²SCAN": 258.3, "PBEsol": 211.9, "LDA": 212.5, "HSE06": 246.7}, {"member": "n = 4 (Al40In4Gd4N48)", "r²SCAN+rVV10": 279.0, "r²SCAN": 288.1, "PBEsol": 238.4, "LDA": 240.6, "HSE06": 276.7}, {"member": "n = 6 (Al36In6Gd6N48)", "r²SCAN+rVV10": 273.5, "r²SCAN": 281.9, "PBEsol": 233.3, "LDA": 236.0, "HSE06": 272.3}, {"member": "n = 8 (Al32In8Gd8N48)", "r²SCAN+rVV10": 283.3, "r²SCAN": 291.1, "PBEsol": 243.5, "LDA": 247.4, "HSE06": 282.9}], "agreement": {"margin": 2.0, "all methods": {"on_each_member's_sign": {"agree": 5, "disagree": 0}, "on_each_pair's_order": {"agree": 10, "disagree": 0}}, "r²SCAN against r²SCAN+rVV10": {"on_each_member's_sign": {"agree": 5, "disagree": 0}, "on_each_pair's_order": {"agree": 10, "disagree": 0}, "mean_difference": 8.64, "mean_absolute_difference_as_percent_of_the_mean_size": 3.3, "mean_absolute_difference_in_changes_between_members_as_percent_of_their_mean_size": 2.6}, "PBEsol against r²SCAN+rVV10": {"on_each_member's_sign": {"agree": 5, "disagree": 0}, "on_each_pair's_order": {"agree": 10, "disagree": 0}, "mean_difference": -37.9, "mean_absolute_difference_as_percent_of_the_mean_size": 14.4, "mean_absolute_difference_in_changes_between_members_as_percent_of_their_mean_size": 14.5}, "LDA against r²SCAN+rVV10": {"on_each_member's_sign": {"agree": 5, "disagree": 0}, "on_each_pair's_order": {"agree": 10, "disagree": 0}, "mean_difference": -36.1, "mean_absolute_difference_as_percent_of_the_mean_size": 13.8, "mean_absolute_difference_in_changes_between_members_as_percent_of_their_mean_size": 9.8}, "HSE06 against r²SCAN+rVV10": {"on_each_member's_sign": {"agree": 5, "disagree": 0}, "on_each_pair's_order": {"agree": 10, "disagree": 0}, "mean_difference": -1.76, "mean_absolute_difference_as_percent_of_the_mean_size": 0.7, "mean_absolute_difference_in_changes_between_members_as_percent_of_their_mean_size": 3.8}}}, {"quantity": "the barrier on the lowest free path found, in meV per formula unit", "methods_and_checks": ["DFT, from structures that the learned potential PET-MAD proposed. Each semilocal functional has its own relaxations, and any other method is a single point on those of r²SCAN+rVV10. A barrier is its top over the starting state, so it leaves out the larger climb from any lower structure on the way. On a free path the rows of atoms needn't reverse in step, so its barrier depends on the cell's size. The main method is r²SCAN+rVV10. The other methods have only the saddle that is highest in the main one. Barriers have no measured values. The nearest checks against measurements follow, for r²SCAN+rVV10. The steepest slope of a uniform reversal's energy against its polarisation, in stress-free cells, against alloy films' coercive fields: 4.0 times as large on 9 values (mark 50%). This missed our marks. In clamped AlScN it's 6 times. Films switch by nuclei and moving walls. That slope's relative changes, against those of coercive fields: the changes are 39% off; 12 of 14 go the right way. This met our marks."], "members": [{"member": "n = 0 (Al48N48)", "r²SCAN+rVV10": 95.0, "r²SCAN": 91.4, "PBEsol": 92.5, "LDA": 96.0, "HSE06": 92.0}, {"member": "n = 2 (Al44In2Gd2N48)", "r²SCAN+rVV10": 82.6, "r²SCAN": 79.2, "PBEsol": 80.7, "LDA": 84.0, "HSE06": 79.0}, {"member": "n = 4 (Al40In4Gd4N48)", "r²SCAN+rVV10": 82.8, "r²SCAN": 78.8, "PBEsol": 81.8, "LDA": 86.0, "HSE06": 79.3}, {"member": "n = 6 (Al36In6Gd6N48)", "r²SCAN+rVV10": 75.3, "r²SCAN": 69.1, "PBEsol": 74.0, "LDA": 79.0, "HSE06": 67.0}, {"member": "n = 8 (Al32In8Gd8N48)", "r²SCAN+rVV10": 64.9, "r²SCAN": 58.1, "PBEsol": 64.1, "LDA": 69.3, "HSE06": 55.4}], "agreement": {"margin": 2.0, "all methods": {"on_each_member's_sign": {"agree": 5, "disagree": 0}, "on_each_pair's_order": {"agree": 9, "disagree": 0, "too_close_to_tell": 1}}, "r²SCAN against r²SCAN+rVV10": {"on_each_member's_sign": {"agree": 5, "disagree": 0}, "on_each_pair's_order": {"agree": 9, "disagree": 0, "too_close_to_tell": 1}, "mean_difference": -4.8, "mean_absolute_difference_as_percent_of_the_mean_size": 6.0, "mean_absolute_difference_in_changes_between_members_as_percent_of_their_mean_size": 13.9}, "PBEsol against r²SCAN+rVV10": {"on_each_member's_sign": {"agree": 5, "disagree": 0}, "on_each_pair's_order": {"agree": 9, "disagree": 0, "too_close_to_tell": 1}, "mean_difference": -1.5, "mean_absolute_difference_as_percent_of_the_mean_size": 1.9, "mean_absolute_difference_in_changes_between_members_as_percent_of_their_mean_size": 6.4}, "LDA against r²SCAN+rVV10": {"on_each_member's_sign": {"agree": 5, "disagree": 0}, "on_each_pair's_order": {"agree": 9, "disagree": 0, "too_close_to_tell": 1}, "mean_difference": 2.74, "mean_absolute_difference_as_percent_of_the_mean_size": 3.4, "mean_absolute_difference_in_changes_between_members_as_percent_of_their_mean_size": 13.4}, "HSE06 against r²SCAN+rVV10": {"on_each_member's_sign": {"agree": 5, "disagree": 0}, "on_each_pair's_order": {"agree": 9, "disagree": 0, "too_close_to_tell": 1}, "mean_difference": -5.58, "mean_absolute_difference_as_percent_of_the_mean_size": 7.0, "mean_absolute_difference_in_changes_between_members_as_percent_of_their_mean_size": 26.3}}}, {"quantity": "the polarisation that reverses by the layered hexagonal structure, in μC/cm²", "methods_and_checks": ["DFT, from structures that the learned potential PET-MAD proposed. Each semilocal functional has its own relaxations, and any other method is a single point on those of r²SCAN+rVV10. The nearest checks against measurements follow, for r²SCAN+rVV10. The polarisation, against the remanent one of AlScN, AlBN, AlYN, AlGdN, GaScN and ZnMgO films: 7% off on 15 values (mark 10%); the changes are 37% off; 6 of 6 go the right way. This met our marks."], "members": [{"member": "n = 0 (Al48N48)", "r²SCAN+rVV10": 135.0, "r²SCAN": 134.7, "PBEsol": 133.8, "LDA": 136.0}, {"member": "n = 2 (Al44In2Gd2N48)", "r²SCAN+rVV10": 129.9, "r²SCAN": 129.7, "PBEsol": 129.0, "LDA": 131.1}, {"member": "n = 4 (Al40In4Gd4N48)", "r²SCAN+rVV10": 125.7, "r²SCAN": 125.4, "PBEsol": 124.9, "LDA": 127.0}, {"member": "n = 6 (Al36In6Gd6N48)", "r²SCAN+rVV10": 121.4, "r²SCAN": 121.2, "PBEsol": 121.0, "LDA": 123.0}, {"member": "n = 8 (Al32In8Gd8N48)", "r²SCAN+rVV10": 117.4, "r²SCAN": 117.1, "PBEsol": 117.0, "LDA": 119.0}], "agreement": {"margin": 0.3, "all methods": {"on_each_member's_sign": {"agree": 5, "disagree": 0}, "on_each_pair's_order": {"agree": 10, "disagree": 0}}, "r²SCAN against r²SCAN+rVV10": {"on_each_member's_sign": {"agree": 5, "disagree": 0}, "on_each_pair's_order": {"agree": 10, "disagree": 0}, "mean_difference": -0.26, "mean_absolute_difference_as_percent_of_the_mean_size": 0.2, "mean_absolute_difference_in_changes_between_members_as_percent_of_their_mean_size": 0.7}, "PBEsol against r²SCAN+rVV10": {"on_each_member's_sign": {"agree": 5, "disagree": 0}, "on_each_pair's_order": {"agree": 10, "disagree": 0}, "mean_difference": -0.74, "mean_absolute_difference_as_percent_of_the_mean_size": 0.6, "mean_absolute_difference_in_changes_between_members_as_percent_of_their_mean_size": 4.8}, "LDA against r²SCAN+rVV10": {"on_each_member's_sign": {"agree": 5, "disagree": 0}, "on_each_pair's_order": {"agree": 10, "disagree": 0}, "mean_difference": 1.34, "mean_absolute_difference_as_percent_of_the_mean_size": 1.1, "mean_absolute_difference_in_changes_between_members_as_percent_of_their_mean_size": 3.7}}}]}